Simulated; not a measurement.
{"formula": "Tl2US3", "space_group": "P2_1/m", "property": "electric field gradients and quadrupole couplings", "method": {"name": "r²SCAN+rVV10", "program": "dft", "known_error": "In our tests on 74 crystals, none a known magnet or with a U, 83 quadrupole couplings lay typically 10% from the measured ones, but small ones can be far off, and in four salts with nearly degenerate d orbitals Fe's Mössbauer splittings were mostly 1.6 to 3 times too large."}, "notes": ["The gradients are for atoms at rest. Vzz is the tensor's principal value of largest size. A coupling is the size of eQVzz/h, for the isotope's tabulated quadrupole moment Q (Stone, IAEA, INDC(NDS)-0833, 2021). A site's number counts its element's sites in the structure's order.", "Spin–orbit coupling is left out, which can move the gradients at and beside Tl and U. In our tests it moved some heavy elements' by next to nothing, and Bi's in Bi₂Se₃ by over half.", "We haven't compared a gradient at Tl1 and Tl2 with measurement, so the known error doesn't cover it.", "The gradients are those of the magnetic state, whose order, uneven filling of the orbitals or slight distortion can give a site a gradient or an asymmetry that the structure's symmetry forbids. Where it makes a site's atoms differ, the largest is given. An NQR line leaves out the hyperfine field of that order, which would split it.", "The remaining notes are on the crystal's structure and ground state.", "A partly filled 5f shell has several states in r²SCAN, and a calculation can end in one that is up to 0.1 eV per atom above the lowest, with another gap and another ranking of the magnetic orders.", "The ground state's moments on uranium are the spins alone, without the orbital moments that spin–orbit coupling brings. The real moments on uranium, and their order, may be quite different, or they may vanish.", "r²SCAN puts the filled 5f levels of uranium too high and the empty ones too low, so the real gap may be much wider than r²SCAN's.", "The ground state's two gaps alone don't show whether spin–orbit coupling has inverted the bands.", "With spin–orbit coupling a gap in r²SCAN+rVV10 is usually too narrow, unless the bands are inverted, so it needn't be nearer the real one than the gap without.", "r²SCAN+rVV10 can choose the wrong magnetic order, or give one to a crystal that really has none."], "caution": "Some of these results are doubtful; see the notes after them.", "values": {"sites": {"Tl1": {"Vzz_1e21_V_per_m2": -8.8, "asymmetry": 0.93}, "Tl2": {"Vzz_1e21_V_per_m2": -6.23, "asymmetry": 0.04}, "U": {"Vzz_1e21_V_per_m2": null}, "S1": {"Vzz_1e21_V_per_m2": -3.62, "asymmetry": 0.37, "Vzz_axis": "towards a neighbouring U", "isotope": "33S", "quadrupole_coupling_size_MHz": 6.08, "highest_NQR_line_MHz": 3.11}, "S2": {"Vzz_1e21_V_per_m2": 2.71, "asymmetry": 0.75, "Vzz_axis": "at 89° to its shortest bond (to U)", "isotope": "33S", "quadrupole_coupling_size_MHz": 4.54, "highest_NQR_line_MHz": 2.47}, "S3": {"Vzz_1e21_V_per_m2": 1.13, "asymmetry": 0.44, "Vzz_axis": "along a", "isotope": "33S", "quadrupole_coupling_size_MHz": 1.89, "highest_NQR_line_MHz": 0.974}}}, "structure": {"cell": {"a": 7.893, "b": 4.107, "c": 10.344, "beta": 94.41}, "sites": [["Tl", "2e", 0.0616, 0.25, 0.1637], ["Tl", "2e", 0.759, 0.25, 0.5045], ["U", "2e", 0.4203, 0.25, 0.8318], ["S", "2e", 0.1319, 0.25, 0.6912], ["S", "2e", 0.4538, 0.25, 0.3006], ["S", "2e", 0.6926, 0.25, 0.0146]], "relaxed_in": "r²SCAN+rVV10", "starting_structure": "a calculated one, made by putting other elements into a structure from the Materials Project or the Crystallography Open Database and relaxing it with the learned potential PET-OMat"}, "ground_state": {"method": "r²SCAN+rVV10", "program": "dft", "energy_above_hull_meV_per_atom": 15, "magnetic_order": "antiferromagnetic"}, "notes_on_the_results": {"notes": ["In 10²¹ V/m², Vzz comes out as −6.93 (asymmetry 0.59) at U. That isn't given as a value, since the f shell may be partly filled, and this calculation can't be relied on for which of its orbitals are filled.", "By Löwdin's projections, S1's p orbital along the axis of Vzz holds 1.53 electrons, and the two across it 1.50 each on average; S2's p orbital along the axis of Vzz holds 1.50 electrons, and the two across it 1.52 each on average; S3's p orbital along the axis of Vzz holds 1.50 electrons, and the two across it 1.51 each on average. These counts move charge from anions to cations, so they compare only between sites with like neighbours, and to about 0.03 electron. In our tests an imbalance of under 0.2 electron followed the gradient poorly.", "Where the asymmetry is near 1, Vzz's sign and axis say little."]}, "run_times": {"this_property": ["r²SCAN+rVV10 single point with electric field gradients (24 atoms, 60 k-points, spin-polarised): 3.2 min on 16 vCPUs (AMD EPYC).", "r²SCAN+rVV10 single point (24 atoms, 60 k-points, spin-polarised): 3.0 min on 16 vCPUs (AMD EPYC).", "Together these used 98 vCPU-minutes."]}}